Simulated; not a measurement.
{"material": "VSn₂ on Ge(111)", "family": "metallic compounds on silicon and germanium", "design": {"semiconductor": "Ge", "face": "(111)", "contact": "VSn2"}, "name": "VSn₂ on Ge(111)", "semiconductor": "Ge", "semiconductor_face": "(111)", "contact": "VSn2", "contact_structure": "relaxed from COD 1528218", "contact_space_group": "Fddd", "spin": "none, so any magnetic order is left out", "terminating_element": null, "segregated_element": null, "method": "Periodic cells of alternating semiconductor and contact, each with two interfaces and its own orientation of the contact, which takes the strain. The learned potential PET-MAD chose each cell's endings and arrangement. Our DFT code then relaxed all but the semiconductor's middle in r²SCAN (PAW, 480 eV). A barrier joins r²SCAN's Fermi level to the bulk's HSE06 band edges through the electrostatic potential in that middle, with spin–orbit coupling in the valence edge. It and the interface energy are means of the cell's two interfaces. The interface energy is against the bulk semiconductor and the strained contact, whose strain energy is the learned potential's, at the chemical potentials given, and against the pure element for any added atoms. A relaxation has settled once its forces are under 0.12 eV/Å and the next step promises under 0.03 eV, or once they are under 0.35 eV/Å and two steps have gained under 0.03 eV.", "check_against_measurements": {"summary": "This method failed its comparison with measurements on such contacts. Against published barriers of 12 compound contacts on Si and Ge, half of them sputtered nitrides and most with one reading, it was 0.30 eV off (root mean square). The difference between two contacts was 0.36 eV off, which is worse than the 0.26 eV of predicting none, and had the right sign in only 7 of 18 pairs that differ by 0.2 eV or more. Three of the nitrides, including the worst miss, had an amorphous layer at the interface, which the calculation lacks, but it fails without them too. SiGe and interface energies are unchecked. So these values are this method's, and aren't known to be a real contact's.", "properties": {}}, "known_limit": "In the comparison with measurements, six of the seven contacts on Ge whose electron barriers were calculated under 0.35 eV measure 0.49 to 0.60 eV. So a low calculated electron barrier on Ge, or a high one for holes, is probably not a real contact's.", "notes": ["with one cell, the barrier is that of the arrangement found, and another search could give a different one", "every interface is clean and at 0 K; the search lets the outer 3 to 4 Å of each crystal mix, which for a reactive metal can take up most or all of the contact, as that may be only 11 Å thick", "the search is short and can miss the lowest arrangement, and the barriers have no image lowering or band bending", "the k-mesh is shifted to leave out the zone's centre, so states at a band's very edge aren't sampled; a negative barrier means that the Fermi level lies in the band, and its size is rough", "VASP supplied the band edges' small steps from the k-mesh to the true extrema, and the spin–orbit shift"], "caution": "Some of these results are doubtful; see the notes after them.", "electron_barrier_eV": 0.7, "hole_barrier_eV": -0.04, "hse06_band_gap_eV": 0.65, "interface_energy_J_per_m2": 0.6, "values_are": "means over the cells", "cells_without_a_result": 0, "barrier_standard_error_eV": 0.14, "barrier_standard_error_is": "from the 0.14 eV by which such a contact's cells usually scatter", "chemical_potentials_against_the_elements_eV": {"Ge": 0.0, "V": -0.15, "Sn": -0.08}, "cells": [{"contact_face": "(001)", "contact_strains_percent": [-2.3, -3.6], "area_angstrom2": 97.6, "formula": "Ge114Sn54V24", "electron_barrier_eV": 0.7, "hole_barrier_eV": -0.04, "interface_energy_J_per_m2": 0.6, "k_mesh": [4, 4, 1], "largest_force_eV_per_angstrom": 0.052, "relaxation_settled": true, "thickest_mixed_layer_angstrom": 0.6, "contact_atoms": 78, "contact_atoms_over_3.6_angstrom_from_the_semiconductors": 54, "structure_from_the_learned_potential": {"lattice_angstrom": [[-2.007, 10.427, 0.0], [-8.027, -6.951, 0.0], [1.94, -2.947, 43.251]], "species": ["Sn", "Sn", "Sn", "Sn", "V", "V", "V", "V", "V", "V", "V", "V", "Sn", "Sn", "Sn", "Sn", "Ge", "Sn", "Sn", "Sn", "Sn", "Sn", "Sn", "Sn", "Ge", "Ge", "Ge", "Ge", "Ge", "Ge", "Ge", "Ge", "Ge", "Ge", "Ge", "Ge", "Ge", "Ge", "Ge", "Ge", "Ge", "Ge", "Ge", "Ge", "Ge", "Ge", "Ge", "Ge", "Ge", "Ge", "Ge", "Ge", "Ge", "Ge", "Ge", "Ge", "Ge", "Ge", "Ge", "Ge", "Ge", "Ge", "Ge", "Ge", "Ge", "Ge", "Ge", "Ge", "Ge", "Ge", "Ge", "Ge", "Ge", "Ge", "Ge", "Ge", "Ge", "Ge", "Ge", "Ge", "Ge", "Ge", "Ge", "Ge", "Ge", "Ge", "Ge", "Ge", "Ge", "Ge", "Ge", "Ge", "Ge", "Ge", "Ge", "Ge", "Ge", "Ge", "Ge", "Ge", "Ge", "Ge", "Ge", "Ge", "Ge", "Ge", "Ge", "Ge", "Ge", "Ge", "Ge", "Ge", "Ge", "Ge", "Ge", "Ge", "Ge", "Ge", "Ge", "Ge", "Ge", "Ge", "Ge", "Ge", "Ge", "Ge", "Ge", "Ge", "Ge", "Ge", "Ge", "Ge", "Ge", "Ge", "Ge", "Ge", "Sn", "Sn", "Sn", "Sn", "Sn", "Sn", "Sn", "Ge", "Sn", "Sn", "Sn", "Sn", "V", "V", "V", "V", "V", "V", "V", "V", "Sn", "Sn", "Sn", "Sn", "Sn", "Sn", "Sn", "Sn", "Sn", "Sn", "Sn", "Sn", "Sn", "Sn", "Sn", "Sn", "V", "V", "V", "V", "V", "V", "V", "V", "Sn", "Sn", "Sn", "Sn", "Sn", "Sn", "Sn", "Sn", "Sn", "Sn", "Sn", "Sn"], "cartesian_positions_angstrom": [[-5.496, 4.97, -17.805], [-8.47, -3.766, -17.758], [-4.426, -0.259, -17.76], [-9.54, 1.454, -17.746], [-7.478, 3.18, -16.951], [-6.484, -1.975, -16.937], [-4.965, 2.355, -16.933], [-9.009, -1.141, -16.908], [-3.529, 6.676, -16.798], [-2.432, 1.475, -16.789], [-4.013, -2.852, -16.754], [-7.945, -6.392, -16.747], [-2.962, 4.079, -16.261], [-6.979, 0.597, -16.264], [-5.991, -4.609, -16.184], [-1.973, -1.143, -16.098], [-5.951, 3.573, -14.978], [-8.006, -2.336, -14.666], [-5.052, -1.382, -14.55], [-8.75, 2.661, -14.525], [-5.248, 6.175, -14.498], [-2.01, 6.894, -14.485], [-4.045, 1.409, -14.489], [-0.75, 1.784, -14.447], [-2.003, -1.156, -12.178], [-5.96, -1.223, -11.978], [-2.029, 5.89, -11.946], [-8.082, 2.434, -11.919], [-4.02, 2.207, -11.915], [-5.88, 5.891, -11.891], [-8.12, -4.771, -11.857], [-5.99, 3.516, -11.182], [-7.979, 0.04, -11.179], [-6.038, -3.54, -11.164], [-2.044, 3.504, -11.142], [-3.941, -0.099, -11.021], [-3.962, 7.099, -10.98], [-2.123, 10.333, -10.967], [-6.011, 3.483, -8.682], [-7.996, 0.011, -8.677], [-6.023, -3.498, -8.666], [-2.019, 3.491, -8.652], [-4.011, -0.014, -8.584], [-4.0, 6.969, -8.552], [-2.013, 10.413, -8.542], [-8.021, -2.311, -7.817], [-6.011, 1.172, -7.797], [-8.013, 4.626, -7.793], [-4.02, 4.636, -7.79], [-2.014, 1.17, -7.78], [-4.026, -2.327, -7.777], [-1.976, 8.095, -7.767], [-8.027, -2.317, -5.325], [-2.007, 8.11, -5.325], [-6.02, 1.158, -5.325], [-8.027, 4.634, -5.325], [-2.007, 1.158, -5.325], [-4.013, 4.634, -5.325], [-4.013, -2.317, -5.325], [-6.02, -1.158, -4.506], [-8.027, 2.317, -4.506], [-4.013, 2.317, -4.506], [-6.02, 5.793, -4.506], [-8.027, -4.634, -4.506], [-2.007, 5.793, -4.506], [-2.007, -1.158, -4.506], [-6.02, -1.158, -2.048], [-8.027, 2.317, -2.048], [-4.013, 2.317, -2.048], [-6.02, 5.793, -2.048], [-8.027, -4.634, -2.048], [-2.007, 5.793, -2.048], [-2.007, -1.158, -2.048], [-4.013, 0.0, -1.229], [-6.02, 3.476, -1.229], [-2.007, 3.476, -1.229], [-4.013, 6.951, -1.229], [-6.02, -3.476, -1.229], [-8.027, 0.0, -1.229], [-2.007, 10.427, -1.229], [-4.013, 0.0, 1.229], [-6.02, 3.476, 1.229], [-2.007, 3.476, 1.229], [-4.013, 6.951, 1.229], [-6.02, -3.476, 1.229], [-8.027, 0.0, 1.229], [0.0, 0.0, 1.229], [-2.007, 1.158, 2.048], [-4.013, 4.634, 2.048], [-8.027, -2.317, 2.048], [-2.007, 8.11, 2.048], [-4.013, -2.317, 2.048], [-6.02, 1.158, 2.048], [-8.027, 4.634, 2.048], [-2.007, 1.158, 4.506], [-4.013, 4.634, 4.506], [-8.027, -2.317, 4.506], [-2.007, 8.11, 4.506], [-4.013, -2.317, 4.506], [-6.02, 1.158, 4.506], [-8.027, 4.634, 4.506], [-8.027, -4.634, 5.325], [-2.007, 5.793, 5.325], [-6.02, -1.158, 5.325], [-8.027, 2.317, 5.325], [-2.007, -1.158, 5.325], [-4.013, 2.317, 5.325], [-6.02, 5.793, 5.325], [-6.053, 5.808, 7.767], [-1.995, 5.804, 7.777], [-4.007, 2.306, 7.78], [-2.002, -1.162, 7.791], [-8.041, 2.326, 7.793], [-8.038, -4.646, 7.798], [-6.027, -1.164, 7.816], [-6.014, 3.49, 8.542], [-4.029, 6.932, 8.552], [-2.012, 3.491, 8.584], [-4.003, -0.015, 8.652], [-8.024, 0.023, 8.665], [-6.053, -3.486, 8.676], [-2.017, 10.421, 8.679], [-5.901, 3.574, 10.967], [-4.068, 6.801, 10.981], [-2.08, 3.577, 11.023], [-3.973, -0.029, 11.141], [-8.007, 0.068, 11.163], [-6.069, -3.516, 11.178], [-2.038, 10.384, 11.177], [-5.922, 1.297, 11.852], [-2.145, 8.01, 11.885], [-1.998, 1.268, 11.909], [-7.974, 4.516, 11.912], [-3.994, -2.416, 11.945], [-8.086, -2.25, 11.973], [-4.018, 4.632, 12.186], [-5.273, 1.699, 14.439], [-1.972, 2.06, 14.481], [-3.999, -3.422, 14.481], [-2.762, 7.735, 14.492], [-7.294, 4.293, 14.513], [-0.951, 4.843, 14.553], [-6.028, -1.136, 14.665], [-2.067, 10.33, 14.982], [-4.034, 4.61, 16.081], [-8.045, 1.125, 16.175], [-7.057, -4.081, 16.254], [-3.045, -0.614, 16.254], [-6.104, 2.916, 16.744], [-2.003, 6.323, 16.748], [-3.571, 1.992, 16.785], [-4.48, 7.219, 16.791], [-5.034, -2.338, 16.907], [-1.056, 1.118, 16.934], [-7.547, -1.507, 16.939], [-8.558, 3.765, 16.95], [-6.497, 5.494, 17.743], [-5.562, 0.287, 17.754], [-1.581, 3.73, 17.762], [-2.516, 8.927, 17.803], [-7.562, -5.534, 19.303], [-3.525, -2.076, 19.258], [-8.565, -0.33, 19.261], [-4.565, 3.16, 19.204], [-2.551, 0.859, 19.27], [-6.541, -2.629, 19.294], [-3.517, 6.052, 19.216], [-7.54, 2.595, 19.266], [-5.547, 0.262, 20.8], [-1.531, 3.74, 20.808], [-6.548, 5.475, 20.798], [-2.532, 8.946, 20.831], [-3.036, -0.611, 21.579], [-7.056, -4.086, 21.6], [-4.041, 4.607, 21.586], [-8.058, 1.123, 21.602], [-1.032, 1.13, 21.67], [-5.038, -2.346, 21.649], [-2.034, 6.339, 21.663], [-6.044, 2.872, 21.647], [-3.54, 2.001, 22.416], [-7.55, -1.478, 22.45], [-4.541, 7.208, 22.44], [-8.551, 3.734, 22.445], [-1.519, -0.334, 23.979], [-5.552, -3.798, 23.956], [-2.558, 4.899, 24.029], [-6.56, 1.406, 23.983], [-4.532, -0.893, 23.942], [-0.54, 2.598, 23.986], [-5.535, 4.329, 23.984], [-1.51, 7.792, 24.038]]}, "structure_relaxed_in_r2scan": {"lattice_angstrom": [[-2.007, 10.427, 0.0], [-8.027, -6.951, 0.0], [1.98, -2.941, 43.206]], "species": ["Sn", "Sn", "Sn", "Sn", "V", "V", "V", "V", "V", "V", "V", "V", "Sn", "Sn", "Sn", "Sn", "Ge", "Sn", "Sn", "Sn", "Sn", "Sn", "Sn", "Sn", "Ge", "Ge", "Ge", "Ge", "Ge", "Ge", "Ge", "Ge", "Ge", "Ge", "Ge", "Ge", "Ge", "Ge", "Ge", "Ge", "Ge", "Ge", "Ge", "Ge", "Ge", "Ge", "Ge", "Ge", "Ge", "Ge", "Ge", "Ge", "Ge", "Ge", "Ge", "Ge", "Ge", "Ge", "Ge", "Ge", "Ge", "Ge", "Ge", "Ge", "Ge", "Ge", "Ge", "Ge", "Ge", "Ge", "Ge", "Ge", "Ge", "Ge", "Ge", "Ge", "Ge", "Ge", "Ge", "Ge", "Ge", "Ge", "Ge", "Ge", "Ge", "Ge", "Ge", "Ge", "Ge", "Ge", "Ge", "Ge", "Ge", "Ge", "Ge", "Ge", "Ge", "Ge", "Ge", "Ge", "Ge", "Ge", "Ge", "Ge", "Ge", "Ge", "Ge", "Ge", "Ge", "Ge", "Ge", "Ge", "Ge", "Ge", "Ge", "Ge", "Ge", "Ge", "Ge", "Ge", "Ge", "Ge", "Ge", "Ge", "Ge", "Ge", "Ge", "Ge", "Ge", "Ge", "Ge", "Ge", "Ge", "Ge", "Ge", "Ge", "Sn", "Sn", "Sn", "Sn", "Sn", "Sn", "Sn", "Ge", "Sn", "Sn", "Sn", "Sn", "V", "V", "V", "V", "V", "V", "V", "V", "Sn", "Sn", "Sn", "Sn", "Sn", "Sn", "Sn", "Sn", "Sn", "Sn", "Sn", "Sn", "Sn", "Sn", "Sn", "Sn", "V", "V", "V", "V", "V", "V", "V", "V", "Sn", "Sn", "Sn", "Sn", "Sn", "Sn", "Sn", "Sn", "Sn", "Sn", "Sn", "Sn"], "cartesian_positions_angstrom": [[-5.525, 4.969, -17.752], [-8.503, -3.762, -17.71], [-4.418, -0.268, -17.652], [-9.601, 1.466, -17.64], [-7.491, 3.151, -16.914], [-6.532, -1.952, -16.929], [-4.988, 2.354, -16.905], [-9.03, -1.137, -16.897], [-3.564, 6.674, -16.731], [-2.448, 1.48, -16.72], [-4.038, -2.866, -16.675], [-7.98, -6.382, -16.676], [-2.992, 4.085, -16.185], [-7.002, 0.594, -16.19], [-6.025, -4.61, -16.119], [-1.998, -1.15, -15.861], [-5.964, 3.572, -14.968], [-8.049, -2.356, -14.657], [-5.129, -1.384, -14.478], [-8.76, 2.645, -14.451], [-5.281, 6.16, -14.416], [-1.992, 6.908, -14.431], [-4.084, 1.379, -14.435], [-0.774, 1.761, -14.348], [-2.009, -1.137, -12.207], [-5.985, -1.211, -11.888], [-2.05, 5.9, -11.901], [-8.082, 2.452, -11.847], [-4.047, 2.23, -11.874], [-5.902, 5.896, -11.818], [-8.129, -4.767, -11.782], [-5.998, 3.526, -11.121], [-8.003, 0.05, -11.148], [-6.05, -3.535, -11.126], [-2.055, 3.511, -11.129], [-3.937, -0.085, -11.024], [-3.977, 7.123, -10.972], [-2.138, 10.328, -10.943], [-6.012, 3.487, -8.636], [-7.999, 0.016, -8.65], [-6.031, -3.505, -8.634], [-2.028, 3.498, -8.638], [-4.009, -0.015, -8.582], [-3.999, 6.98, -8.546], [-2.025, 10.41, -8.525], [-8.026, -2.312, -7.815], [-6.006, 1.168, -7.794], [-8.022, 4.619, -7.785], [-4.019, 4.647, -7.785], [-2.017, 1.174, -7.777], [-4.026, -2.327, -7.776], [-1.979, 8.095, -7.756], [-8.027, -2.317, -5.325], [-2.007, 8.11, -5.325], [-6.02, 1.158, -5.325], [-8.027, 4.634, -5.325], [-2.007, 1.158, -5.325], [-4.013, 4.634, -5.325], [-4.013, -2.317, -5.325], [-6.02, -1.158, -4.506], [-8.027, 2.317, -4.506], [-4.013, 2.317, -4.506], [-6.02, 5.793, -4.506], [-8.027, -4.634, -4.506], [-2.007, 5.793, -4.506], [-2.007, -1.158, -4.506], [-6.02, -1.158, -2.048], [-8.027, 2.317, -2.048], [-4.013, 2.317, -2.048], [-6.02, 5.793, -2.048], [-8.027, -4.634, -2.048], [-2.007, 5.793, -2.048], [-2.007, -1.158, -2.048], [-4.013, 0.0, -1.229], [-6.02, 3.476, -1.229], [-2.007, 3.476, -1.229], [-4.013, 6.951, -1.229], [-6.02, -3.476, -1.229], [-8.027, 0.0, -1.229], [-2.007, 10.427, -1.229], [-4.013, 0.0, 1.229], [-6.02, 3.476, 1.229], [-2.007, 3.476, 1.229], [-4.013, 6.951, 1.229], [-6.02, -3.476, 1.229], [-8.027, 0.0, 1.229], [0.0, 0.0, 1.229], [-2.007, 1.158, 2.048], [-4.013, 4.634, 2.048], [-8.027, -2.317, 2.048], [-2.007, 8.11, 2.048], [-4.013, -2.317, 2.048], [-6.02, 1.158, 2.048], [-8.027, 4.634, 2.048], [-2.007, 1.158, 4.506], [-4.013, 4.634, 4.506], [-8.027, -2.317, 4.506], [-2.007, 8.11, 4.506], [-4.013, -2.317, 4.506], [-6.02, 1.158, 4.506], [-8.027, 4.634, 4.506], [-8.027, -4.634, 5.325], [-2.007, 5.793, 5.325], [-6.02, -1.158, 5.325], [-8.027, 2.317, 5.325], [-2.007, -1.158, 5.325], [-4.013, 2.317, 5.325], [-6.02, 5.793, 5.325], [-6.048, 5.806, 7.757], [-1.994, 5.802, 7.777], [-4.003, 2.301, 7.777], [-2.002, -1.172, 7.786], [-8.03, 2.331, 7.786], [-8.04, -4.645, 7.796], [-6.02, -1.164, 7.816], [-6.002, 3.492, 8.527], [-4.028, 6.922, 8.548], [-2.012, 3.49, 8.584], [-3.992, -0.024, 8.641], [-8.015, 0.028, 8.637], [-6.048, -3.492, 8.654], [-2.014, 10.414, 8.639], [-5.891, 3.572, 10.946], [-4.052, 6.779, 10.974], [-2.084, 3.557, 11.027], [-3.966, -0.038, 11.133], [-7.998, 0.058, 11.13], [-6.046, -3.528, 11.153], [-2.03, 10.375, 11.125], [-5.918, 1.291, 11.787], [-2.126, 8.004, 11.824], [-1.974, 1.244, 11.881], [-7.972, 4.497, 11.854], [-3.974, -2.426, 11.907], [-8.065, -2.266, 11.893], [-4.012, 4.612, 12.208], [-5.248, 1.714, 14.355], [-1.939, 2.093, 14.443], [-4.03, -3.436, 14.44], [-2.75, 7.737, 14.424], [-7.297, 4.302, 14.46], [-0.894, 4.858, 14.486], [-5.999, -1.122, 14.665], [-2.066, 10.325, 14.978], [-4.025, 4.622, 15.873], [-8.024, 1.132, 16.129], [-7.048, -4.073, 16.198], [-3.032, -0.612, 16.194], [-6.067, 2.903, 16.685], [-1.986, 6.339, 16.684], [-3.578, 1.994, 16.728], [-4.466, 7.225, 16.739], [-5.021, -2.341, 16.905], [-1.035, 1.118, 16.915], [-7.517, -1.528, 16.937], [-8.567, 3.798, 16.924], [-6.456, 5.482, 17.648], [-5.548, 0.282, 17.72], [-1.605, 3.741, 17.662], [-2.506, 8.93, 17.762], [-7.557, -5.531, 19.284], [-3.523, -2.071, 19.23], [-8.551, -0.335, 19.244], [-4.559, 3.151, 19.162], [-2.534, 0.868, 19.237], [-6.522, -2.639, 19.275], [-3.499, 6.061, 19.173], [-7.534, 2.618, 19.241], [-5.531, 0.273, 20.766], [-1.524, 3.743, 20.809], [-6.545, 5.473, 20.794], [-2.522, 8.951, 20.795], [-3.025, -0.603, 21.551], [-7.045, -4.083, 21.571], [-4.032, 4.61, 21.546], [-8.046, 1.131, 21.579], [-1.021, 1.134, 21.665], [-5.027, -2.338, 21.644], [-2.02, 6.347, 21.67], [-6.033, 2.875, 21.637], [-3.53, 2.006, 22.422], [-7.534, -1.467, 22.423], [-4.528, 7.214, 22.407], [-8.549, 3.733, 22.45], [-1.51, -0.338, 23.978], [-5.55, -3.781, 23.94], [-2.552, 4.897, 24.043], [-6.545, 1.388, 23.975], [-4.515, -0.889, 23.932], [-0.522, 2.602, 23.985], [-5.527, 4.341, 23.971], [-1.493, 7.806, 24.054]]}}], "notes_on_the_results": {"notes": ["at hole barriers under 0.02 eV the Fermi level is inside r²SCAN's own valence band, whose holes may hold the barrier up"]}, "run_times": ["structure search with the learned potential PET-MAD (192 atoms): 958 s on 16 vCPUs (AMD EPYC).", "r²SCAN relaxation in our DFT code (192 atoms): 299 s on 60 vCPUs (AMD EPYC).", "r²SCAN single point in our DFT code (192 atoms): 761 s on 60 vCPUs (AMD EPYC)."]}